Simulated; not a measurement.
{"formula": "Zn3Te2Se", "space_group": "Cc", "property": "point defect", "of": {"defect": "interstitial Se"}, "method": {"name": "r²SCAN+rVV10 supercell at one k-point, searched from several starting structures in PBEsol, corrected for its size, and set against HSE06's band edges", "program": "VASP 6.6.1, with our DFT code for the band edges and the permittivity, and pydefect 0.10.1 for the correction", "known_error": "This sort of defect wasn't checked systematically, but donors' levels deeper than 0.1 eV were 0.4 eV from measured ones on average, and anion vacancies' 0.6 eV; formation energies were 0.5 eV off for Schottky and Frenkel pairs, nearly all in halides, and a like calculation of neutral oxygen vacancies was 0.8 eV off."}, "notes": ["Charges from +2 to −2 were calculated, in a supercell of 48 atoms whose images lie 11.1 Å apart. There, at one mean-value k-point, away from Γ, VASP relaxed 16 defect structures with PBEsol, and then, with r²SCAN+rVV10, the best at each charge that the defect held. A relaxation stops, often at its first step in the second functional, once it is predicted to gain under 4 meV more in the first or 8 meV in the second, and that gain is counted. One that runs out of steps may have up to 50 meV left. The size correction (after Kumagai and Oba) uses a static permittivity of 10.1 to 10.2 by axis.", "The remaining notes are on the crystal's structure and ground state.", "The gap in r²SCAN+rVV10 is typically 20 to 30% too narrow, by our tests.", "With spin–orbit coupling a gap in r²SCAN+rVV10 is usually too narrow, so it needn't be nearer the real one than the gap without."], "caution": "Some of these results are doubtful; see the notes after them.", "structure": {"cell": {"a": 7.269, "b": 12.589, "c": 7.265, "beta": 109.43}, "sites": [["Zn", "4a", 0, 0.0751, 0], ["Zn", "4a", 0.0044, 0.2396, 0.5187], ["Zn", "4a", 0.0268, 0.4165, 0.0199], ["Te", "4a", 0.3847, 0.0846, 0.1374], ["Te", "4a", 0.3854, 0.253, 0.6371], ["Se", "4a", 0.3853, 0.42, 0.1382]], "relaxed_in": "r²SCAN+rVV10", "starting_structure": "a calculated one from the Alexandria database"}, "values": {"host_band_gap_eV": 2.23, "stable_charges": [2, 1, 0, -1, -2], "transition_levels": [{"charges": "+2/+1", "above_valence_band_eV": 0.21, "below_conduction_band_eV": 2.02}, {"charges": "+1/0", "above_valence_band_eV": 0.25, "below_conduction_band_eV": 1.97}, {"charges": "0/-1", "above_valence_band_eV": 2.18, "below_conduction_band_eV": 0.04}, {"charges": "-1/-2", "above_valence_band_eV": 2.2, "below_conduction_band_eV": 0.03}], "formation_energy_with_fermi_level_at_valence_band_top_eV": {"+2": 2.11, "+1": 2.31, "0": 2.57, "-1": 4.75, "-2": 6.95}, "formation_energy_with_fermi_level_in_mid_gap_eV": 2.57, "growth_for_these_energies": {"favours_the_defect": "most", "chemical_potentials_from_elements_at_0_K_eV": {"Se": -0.59}, "in_equilibrium_with": ["the phases into which the crystal would decompose, in its place", "elemental Te", "solid ZnSe from the Materials Project", "solid ZnTe from the Materials Project"]}, "opposite_growth": {"chemical_potentials_from_elements_at_0_K_eV": {"Se": -1.66}, "in_equilibrium_with": ["the phases into which the crystal would decompose, in its place", "elemental Zn", "solid ZnSe from the Materials Project"], "adds_to_formation_energy_eV": 1.07}, "unpaired_electrons": {"+2": 0, "+1": 1, "0": 0, "-1": 1, "-2": 0}, "capture_of_a_carrier": {"charge_before": 1, "captures": "electron", "zero_phonon_line_eV": 1.97, "relaxation_energy_eV": 0.8, "mean_phonon_energy_meV": null, "huang_rhys_factor": null, "classical_barrier_to_nonradiative_capture_eV": null, "emission_peak_if_radiative_eV": 1.17, "emission_width_at_300_K_eV": 0.48}}, "ground_state": {"method": "r²SCAN+rVV10", "program": "our DFT code", "energy_above_hull_meV_per_atom": 13, "magnetic_order": "none"}, "notes_on_the_results": {"notes": ["Aligned by the mean electrostatic potential, HSE06's valence-band top lies 0.27 eV below r²SCAN+rVV10's, and its conduction-band bottom 0.24 eV above r²SCAN+rVV10's, whose gap is 1.72 eV with the supercell's settings. These values leave out spin–orbit coupling, which narrows the ground state's gap by 0.21 eV. Unless it is said below, a deep level stays put while those edges move, so its depth changes by that edge's shift.", "At a charge of −2, it has 4 Zn at 2.41 Å. At a charge of −1, with one unpaired electron and 63% of the atoms' spin on two Se, it has 3 Zn at 2.35 to 2.57 Å and 1 Se at 2.78 Å, and one Se atom has moved 1.1 Å away from it. At a charge of 0, it has 1 Se at 2.34 Å and 2 Zn at 2.38 to 2.43 Å, and one Se atom has moved 1.3 Å away from it. At a charge of +1, with one unpaired electron and 79% of the atoms' spin on two Te and one Se, it has 1 Zn at 2.33 Å and 2 Te at 2.63 to 2.68 Å, and one Zn atom has moved 0.8 Å away from it. At a charge of +2, it has 1 Zn at 2.39 Å and 2 Te at 2.59 Å, and one Zn atom has moved 1.1 Å away from it.", "These energies put the crystal 13 meV per atom above its competing phases of other formulas, which is within the functional's error, so it is taken as level with them, which narrows the chemical potentials' range or fixes them. From its element at 0 K, whatever else that would form, it costs 0.59 eV less.", "At a charge of +1 the defect can capture an electron from the conduction-band bottom, which frees 1.97 eV. The atoms then rearrange, by 47.5 amu^½ Å in mass-weighted distance, and give 0.80 eV to phonons, so the emission peaks at 1.17 eV. Of that relaxation, 0.06 eV is the correction for the cell's size, mostly for the ions' polarisation beyond it. The motion and its forces are only those within the cell. An atom moves by 1.5 Å or more, so that distance is too long if a like site lies nearer. By the forces that set off that motion, the phonons' mean energy is 10 meV, and so the Huang–Rhys factor is 84. That makes the band 0.21 eV wide at half its height in the cold, and 0.48 eV at 300 K. The two states' parabolas cross 0.42 eV up, which is the classical barrier to capture without light. Any error in HSE06's gap passes into these energies. One pair of parabolas doesn't describe so long a move, so the phonons' energy, the Huang–Rhys factor and the barrier can't be trusted. In our tests in GaN, this method's emission peaks were 0.15 to 0.9 eV too low.", "That near the valence-band top, and at so high a charge, (+2/+1) may not lie in the gap at all, given the error of the correction for the cell's size. That near the conduction-band bottom, and at so high a charge, (−1/−2) may not lie in the gap at all, given the error of the correction for the cell's size.", "The level (+2/+1) lies inside r²SCAN's own valence band, and would leave the gap if it moved with that edge to HSE06's. The level (+1/0) lies inside r²SCAN's own valence band, and would leave the gap if it moved with that edge to HSE06's. The level (0/−1) lies inside r²SCAN's own conduction band, and would leave the gap if it moved with that edge to HSE06's. The level (−1/−2) lies inside r²SCAN's own conduction band, and would leave the gap if it moved with that edge to HSE06's. The charges +1 and −1 are stable by 0.02 eV at most, which is within this method's error, so they may not all be stable. Each charge's spin was chosen at a k-point that splits degenerate levels, and in PBEsol unless another came close there, so a higher one may be the true one. Only its likeliest places were calculated, so a lower one may have been missed. Only the nearest neighbours are listed, so longer bonds may be left out."]}, "run_times": {"this_property": ["Our DFT code, r²SCAN single point, 2 runs (12 atoms): 22 s (5×5×5 k-mesh) and 29 s (36 k-points) on 4 vCPUs.", "Our DFT code, r²SCAN single point with band energies, 2 runs (12 atoms, 36 k-points): 11 s (bands at 83 k-points) and 11 s (bands at 19 k-points) on 16 vCPUs (AMD EPYC).", "Our DFT code, r²SCAN single point with band energies (12 atoms, 4×4×4 k-mesh, bands at 4 k-points): 25 s on 4 vCPUs (AMD EPYC).", "Our DFT code, HSE06 single point with band energies (12 atoms, 36 k-points, bands at 2 k-points): 2.5 min on 16 vCPUs (AMD EPYC).", "Our DFT code, r²SCAN DFPT Γ-point phonons, permittivity and Born charges with their ground state (12 atoms, 60 k-points, 5×5×5 k-mesh for the density and further k-points of its own for the field's response): 3.7 min on 16 vCPUs (AMD EPYC).", "pydefect, finite-size charge corrections, 21 runs: 1 to 3 s each on 4 vCPUs (AMD EPYC), summing to 37 s.", "Its runs, timed or not, include those on the perfect crystal, and any on an element, but not those behind its hull of competing phases."]}}